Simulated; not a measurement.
{"formula": "Mg2SiSe4", "space_group": "Pnma", "property": "phonon spectrum", "method": {"name": "harmonic phonons by finite displacements in r²SCAN", "program": "The DFT code for the forces and phonopy 4.13 for the interpolation, with our own scripts for the force constants and sums", "known_error": "In our tests of r²SCAN on insulators without moments, the highest optical frequency at Γ, without any longitudinal shift, was typically 1.3% from the measured one (91 crystals) and the entropy at 298 K 1.2% (62), with nine in ten within about 6 and 4%, but one soft polar mode was 30% too low."}, "notes": ["The force constants are from frozen waves at 8 distinct wavevectors, on a superlattice that is at least 12 Å across.", "The LO–TO splitting is from Born charges and ε∞ found by perturbation theory with r²SCAN.", "The optical frequencies at Γ are without the shift of the longitudinal modes.", "The sums over the modes are given whether or not the crystal survives to each temperature, and leave out anharmonicity and thermal expansion.", "An instability between the calculated wavevectors could be missed, as could a weak one to a uniform strain.", "The Debye temperature is that of a Debye spectrum with the same mean frequency, and can lie far from the usual one, which rests on the sound waves.", "The dispersion's lines are in the reciprocal axes of the conventional cell, and run from Γ up to the wave that doubles the primitive cell. A point with * is interpolated, which is least sure for the lowest branches, and can make a real mode imaginary. At ζ = 0 the longitudinal modes have their shift for that direction.", "Wavevectors q are in the reciprocal axes of the conventional cell.", "The remaining notes are on the crystal's structure and ground state.", "The gap in r²SCAN is typically 20 to 30% too narrow, by our tests."], "values": {"has_imaginary_modes": false, "highest_frequency_cm-1": 472, "optical_frequencies_at_gamma_cm-1": [45, 54, 62, 68, 68, 70, 82, 84, 84, 88, 88, 91, 93, 96, 98, 101, 103, 107, 109, 111, 113, 114, 119, 119, 119, 122, 125, 125, 126, 134, 134, 135, 143, 145, 146, 153, 161, 162, 168, 171, 188, 190, 193, 194, 195, 200, 200, 201, 203, 212, 212, 213, 215, 216, 217, 219, 224, 225, 229, 232, 234, 245, 250, 250, 255, 256, 279, 286, 298, 391, 391, 394, 398, 404, 415, 420, 435, 437, 445, 447, 465], "highest_longitudinal_frequency_at_gamma_cm-1": 471, "frequencies_at_zone_boundary_cm-1": {"q = (1/2, 0, 0)": [29, 29, 30, 30, 52, 52, 67, 67, 75, 75, 84, 84, 91, 91, 92, 92, 100, 100, 102, 102, 106, 106, 107, 107, 114, 114, 117, 117, 128, 128, 130, 130, 130, 130, 138, 138, 154, 154, 157, 157, 158, 158, 184, 184, 188, 188, 196, 196, 198, 198, 201, 201, 210, 210, 216, 216, 220, 220, 227, 227, 229, 229, 239, 239, 246, 246, 256, 256, 276, 276, 298, 298, 390, 390, 396, 396, 410, 410, 435, 435, 440, 440, 457, 457], "q = (0, 1/2, 0)": [50, 50, 52, 52, 60, 60, 67, 67, 76, 76, 79, 79, 88, 88, 100, 100, 103, 103, 103, 103, 109, 109, 111, 111, 113, 113, 128, 128, 133, 133, 134, 134, 139, 139, 139, 139, 140, 140, 155, 155, 163, 163, 167, 167, 192, 192, 196, 196, 206, 206, 207, 207, 214, 214, 215, 215, 218, 218, 218, 218, 224, 224, 231, 231, 238, 238, 246, 246, 288, 288, 290, 290, 394, 394, 397, 397, 416, 416, 423, 423, 443, 443, 447, 447], "q = (1/2, 1/2, 0)": [51, 51, 51, 51, 59, 59, 59, 59, 84, 84, 84, 84, 90, 90, 90, 90, 101, 101, 101, 101, 110, 110, 110, 110, 122, 122, 122, 122, 134, 134, 134, 134, 138, 138, 138, 138, 147, 147, 147, 147, 168, 168, 168, 168, 195, 195, 195, 195, 205, 205, 205, 205, 212, 212, 212, 212, 219, 219, 219, 219, 226, 226, 226, 226, 244, 244, 244, 244, 289, 289, 289, 289, 395, 395, 395, 395, 421, 421, 421, 421, 445, 445, 445, 445], "q = (1/2, 0, 1/2)": [56, 56, 68, 68, 68, 68, 71, 71, 75, 75, 76, 76, 76, 76, 96, 96, 101, 101, 104, 104, 110, 110, 110, 110, 113, 113, 119, 119, 137, 137, 137, 137, 139, 139, 143, 143, 149, 149, 150, 150, 153, 153, 160, 160, 189, 189, 194, 194, 200, 200, 204, 204, 212, 212, 214, 214, 220, 220, 223, 223, 227, 227, 239, 239, 249, 249, 255, 255, 255, 255, 288, 288, 400, 400, 407, 407, 412, 412, 425, 425, 459, 459, 469, 469], "q = (0, 0, 1/2)": [56, 56, 62, 62, 63, 63, 74, 74, 75, 75, 79, 79, 79, 79, 95, 95, 96, 96, 106, 106, 109, 109, 111, 111, 115, 115, 122, 122, 136, 136, 136, 136, 140, 140, 143, 143, 149, 149, 150, 150, 151, 151, 162, 162, 189, 189, 195, 195, 198, 198, 203, 203, 212, 212, 217, 217, 220, 220, 221, 221, 228, 228, 237, 237, 243, 243, 255, 255, 260, 260, 290, 290, 400, 400, 407, 407, 413, 413, 425, 425, 458, 458, 472, 472], "q = (1/2, 1/2, 1/2)": [66, 66, 66, 66, 76, 76, 76, 76, 81, 81, 81, 81, 89, 89, 89, 89, 98, 98, 98, 98, 104, 104, 104, 104, 128, 128, 128, 128, 132, 132, 132, 132, 145, 145, 145, 145, 148, 148, 148, 148, 158, 158, 158, 158, 193, 193, 193, 193, 200, 200, 200, 200, 213, 213, 213, 213, 223, 223, 223, 223, 227, 227, 227, 227, 248, 248, 248, 248, 266, 266, 266, 266, 409, 409, 409, 409, 414, 414, 414, 414, 458, 458, 458, 458], "q = (0, 1/2, 1/2)": [68, 68, 71, 71, 73, 73, 76, 76, 78, 78, 80, 80, 86, 86, 92, 92, 92, 92, 101, 101, 101, 101, 109, 109, 123, 123, 126, 126, 133, 133, 137, 137, 144, 144, 148, 148, 148, 148, 149, 149, 155, 155, 158, 158, 193, 193, 194, 194, 196, 196, 203, 203, 214, 214, 218, 218, 221, 221, 222, 222, 222, 222, 233, 233, 243, 243, 252, 252, 265, 265, 268, 268, 407, 407, 408, 408, 412, 412, 417, 417, 457, 457, 460, 460]}, "dispersion_cm-1": {"(ζ, 0, 0)": {"ζ = 0": [0, 0, 0, 45, 55, 62, 68, 68, 70, 82, 84, 84, 87, 88, 91, 93, 96, 98, 101, 103, 107, 109, 111, 113, 114, 119, 119, 119, 123, 125, 125, 126, 134, 134, 135, 143, 145, 146, 153, 161, 162, 168, 171, 188, 190, 193, 194, 195, 200, 201, 201, 203, 212, 212, 213, 215, 217, 219, 223, 224, 225, 232, 234, 241, 250, 250, 255, 256, 273, 279, 298, 299, 391, 391, 394, 398, 404, 415, 435, 436, 437, 445, 447, 465], "ζ = 1/4*": [15, 15, 27, 40, 45, 64, 69, 70, 72, 76, 80, 84, 88, 90, 91, 96, 97, 99, 100, 105, 107, 107, 107, 111, 114, 116, 117, 118, 125, 125, 127, 130, 133, 133, 137, 138, 148, 151, 155, 160, 160, 163, 176, 188, 189, 191, 194, 196, 200, 200, 201, 201, 210, 211, 213, 218, 218, 221, 222, 226, 227, 232, 233, 242, 248, 249, 256, 256, 274, 278, 298, 298, 391, 391, 394, 397, 406, 414, 435, 436, 438, 443, 451, 463], "ζ = 1/2": [29, 29, 30, 30, 52, 52, 67, 67, 75, 75, 84, 84, 91, 91, 92, 92, 100, 100, 102, 102, 106, 106, 107, 107, 114, 114, 117, 117, 128, 128, 130, 130, 130, 130, 138, 138, 154, 154, 157, 157, 158, 158, 184, 184, 188, 188, 196, 196, 198, 198, 201, 201, 210, 210, 216, 216, 220, 220, 227, 227, 229, 229, 239, 239, 246, 246, 256, 256, 276, 276, 298, 298, 390, 390, 396, 396, 410, 410, 435, 435, 440, 440, 457, 457]}, "(0, ζ, 0)": {"ζ = 0": [0, 0, 0, 45, 54, 62, 68, 68, 70, 82, 84, 84, 87, 89, 91, 93, 96, 98, 101, 107, 107, 109, 111, 113, 114, 119, 119, 119, 122, 125, 125, 126, 134, 134, 136, 143, 145, 146, 153, 161, 162, 168, 171, 189, 190, 193, 194, 195, 200, 201, 203, 212, 212, 213, 215, 217, 217, 218, 219, 224, 225, 229, 232, 234, 245, 250, 250, 256, 279, 286, 287, 298, 391, 394, 398, 404, 415, 417, 420, 435, 437, 445, 447, 465], "ζ = 1/4*": [26, 26, 45, 52, 58, 62, 68, 68, 73, 79, 81, 82, 86, 92, 93, 96, 99, 100, 101, 103, 109, 110, 111, 112, 113, 116, 124, 125, 125, 128, 129, 131, 136, 137, 138, 142, 143, 147, 151, 154, 164, 166, 169, 182, 192, 192, 193, 194, 203, 206, 207, 209, 212, 214, 214, 215, 216, 217, 221, 224, 226, 226, 228, 235, 240, 245, 249, 249, 283, 287, 288, 296, 392, 394, 395, 403, 416, 417, 419, 431, 439, 444, 445, 459], "ζ = 1/2": [50, 50, 52, 52, 60, 60, 67, 67, 76, 76, 79, 79, 88, 88, 100, 100, 103, 103, 103, 103, 109, 109, 111, 111, 113, 113, 128, 128, 133, 133, 134, 134, 139, 139, 139, 139, 140, 140, 155, 155, 163, 163, 167, 167, 192, 192, 196, 196, 206, 206, 207, 207, 214, 214, 215, 215, 218, 218, 218, 218, 224, 224, 231, 231, 238, 238, 246, 246, 288, 288, 290, 290, 394, 394, 397, 397, 416, 416, 423, 423, 443, 443, 447, 447]}, "(0, 0, ζ)": {"ζ = 0": [0, 0, 0, 45, 54, 62, 68, 68, 70, 82, 84, 84, 87, 88, 91, 93, 96, 98, 101, 103, 107, 109, 111, 113, 114, 119, 119, 119, 122, 125, 125, 126, 134, 134, 135, 143, 145, 146, 153, 161, 163, 168, 171, 188, 190, 193, 194, 195, 200, 201, 201, 212, 212, 212, 215, 215, 217, 219, 220, 224, 225, 229, 233, 234, 245, 250, 255, 256, 279, 286, 295, 299, 391, 391, 394, 398, 404, 415, 420, 437, 437, 445, 465, 471], "ζ = 1/4*": [33, 34, 51, 64, 65, 66, 67, 69, 71, 79, 80, 84, 85, 89, 90, 93, 94, 98, 99, 101, 102, 103, 111, 113, 114, 115, 124, 126, 127, 129, 129, 131, 132, 136, 141, 141, 145, 150, 152, 153, 156, 164, 168, 179, 189, 191, 195, 196, 199, 201, 201, 206, 211, 215, 216, 217, 218, 220, 222, 222, 227, 231, 233, 239, 240, 249, 255, 255, 261, 280, 290, 295, 393, 400, 400, 403, 403, 416, 421, 431, 449, 452, 469, 471], "ζ = 1/2": [56, 56, 62, 62, 63, 63, 74, 74, 75, 75, 79, 79, 79, 79, 95, 95, 96, 96, 106, 106, 109, 109, 111, 111, 115, 115, 122, 122, 136, 136, 136, 136, 140, 140, 143, 143, 149, 149, 150, 150, 151, 151, 162, 162, 189, 189, 195, 195, 198, 198, 203, 203, 212, 212, 217, 217, 220, 220, 221, 221, 228, 228, 237, 237, 243, 243, 255, 255, 260, 260, 290, 290, 400, 400, 407, 407, 413, 413, 425, 425, 458, 458, 472, 472]}}, "density_of_states": {"bin_width_cm-1": 25, "percent_of_modes": [0, 2, 8, 12, 11, 12, 7, 7, 13, 7, 3, 3, 0, 0, 0, 2, 6, 2, 3]}, "mean_frequency_cm-1": 193, "mean_frequency_by_element_cm-1": {"Mg": 206, "Si": 367, "Se": 144}, "debye_temperature_of_the_mean_frequency_K": 371, "widest_gap_cm-1": 91, "branch_groups": [{"branches": 72, "range_cm-1": [0, 299], "kinetic_energy_percent": {"Se": 64, "Mg": 33}}, {"branches": 12, "range_cm-1": [390, 472], "kinetic_energy_percent": {"Si": 81, "Se": 15}}], "zero_point_energy_meV_per_atom": 36.0, "vibrational_free_energy_meV_per_atom": {"50 K": 35, "100 K": 32, "200 K": 14, "298 K": -15, "600 K": -143, "1000 K": -373}, "vibrational_entropy_J_per_K_mol_atoms": {"50 K": 3.4, "100 K": 10.8, "200 K": 23.2, "298 K": 32.0, "600 K": 48.6, "1000 K": 61.1}, "isochoric_heat_capacity_J_per_K_mol_atoms": {"50 K": 6.9, "100 K": 14.6, "200 K": 20.8, "298 K": 22.8, "600 K": 24.4, "1000 K": 24.7}, "isochoric_specific_heat_at_298_K_J_per_g_K": 0.407, "mean_on_site_force_constant_N_per_m": {"Mg": 67, "Si": 248, "Se": 125}, "rms_displacement_along_one_axis_at_298_K_Å": {"Mg": 0.117, "Si": 0.091, "Se": 0.099}, "rms_displacement_along_one_axis_at_0_K_Å": {"Mg": 0.063, "Si": 0.048, "Se": 0.044}, "rms_displacement_by_axis_at_298_K_Å": {"Mg": {"a": 0.118, "b": 0.12, "c": 0.114}, "Si": {"a": 0.095, "b": 0.097, "c": 0.082}, "Se": {"a": 0.101, "b": 0.102, "c": 0.092}}}, "structure": {"cell": {"a": 13.405, "b": 7.831, "c": 6.254}, "sites": [["Mg", "4a", 0, 0, 0], ["Mg", "4c", 0.2318, 0.25, 0.4939], ["Si", "4c", 0.4111, 0.25, 0.9045], ["Se", "4c", 0.0677, 0.25, 0.7431], ["Se", "4c", 0.4076, 0.25, 0.2646], ["Se", "8d", 0.1673, 0.5212, 0.2491]], "relaxed_in": "r²SCAN", "starting_structure": "a calculated one from the Materials Project"}, "ground_state": {"method": "r²SCAN", "program": "dft", "energy_above_hull_meV_per_atom": 0, "magnetic_order": "none"}, "notes_on_the_results": {"notes": ["The zone's boundary is listed only where a wave doubles the cell. The softest mode there has 81% of its kinetic energy on Se and 12% on Mg, and moves the atoms mostly along b."]}, "run_times": {"this_property": ["r²SCAN single point (28 atoms, 32 k-points): 54 s on 4 vCPUs (AMD EPYC).", "r²SCAN single point, 114 runs: from 18 s (28 atoms, 32 k-points) to 93 s (56 atoms, 16 k-points) on 16 vCPUs, summing to 96 min.", "r²SCAN DFPT permittivity and Born charges with their ground state (28 atoms, 24 k-points, further k-points of its own for the field's response): 80 s on 16 vCPUs (AMD EPYC).", "phonopy, phonon spectrum and thermal properties from given force constants (28 atoms): 12 s on 4 vCPUs (Intel Xeon).", "phonopy, phonon density of states from given force constants (28 atoms): 3 s on 4 vCPUs (Intel Xeon).", "phonopy, phonon dispersion from given force constants (28 atoms): 3 s on 4 vCPUs (Intel Xeon).", "Together these used 26 vCPU-hours."]}}